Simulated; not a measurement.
{"formula": "Mg3CdO4", "space_group": "Cmmm", "property": "quasiparticle band gap", "method": {"name": "G₀W₀ from r²SCAN, without phonons or spin–orbit coupling, but for the values that name the coupling", "program": "dft", "known_error": "In our tests on 25 oxides such as SnO₂, CaO and LaAlO₃, G₀W₀ from r²SCAN missed 12 measured band gaps by 0.4 eV on average, either way, and lay 0.3 above 13 edges of absorption."}, "notes": ["For the gap with spin–orbit coupling, each band edge is moved as the coupling moves it in r²SCAN.", "Excitons absorb light below this gap: by some tens of meV in a covalent semiconductor, by up to several tenths of an eV in an oxide, and by 1 to 4 eV where molecular ions or separate groups, such as NO₂⁻ or VO₄³⁻, hold them.", "The DFT code gives the quasiparticle levels, and our own scripts extrapolate them in plane waves and k-points and interpolate them onto a denser mesh of k-points.", "Coordinates of k are in the reciprocal axes of the conventional cell."], "caution": "Some of these results are doubtful; see the notes after them.", "structure": {"cell": {"a": 6.186, "b": 8.719, "c": 3.07}, "sites": [["Mg", "2a", 0, 0, 0], ["Mg", "4f", 0.25, 0.25, 0.5], ["Cd", "2b", 0.5, 0, 0], ["O", "4h", 0.2282, 0, 0.5], ["O", "4i", 0, 0.2402, 0]], "relaxed_in": "r²SCAN", "starting_structure": "a calculated one from the Alexandria database"}, "values": {"band_gap_eV": 4.86, "gap_type": "indirect", "valence_top_at": "zone-boundary point k = (0, 1, 0.5)", "conduction_bottom_at": "Γ", "least_direct_gap_eV": 5.16, "least_direct_gap_at": "Γ", "numerical_error_eV": 0.08, "quasiparticle_weight_at_valence_top": 0.79, "quasiparticle_weight_at_conduction_bottom": 0.84, "gap_between_the_same_states_in_r²SCAN_eV": 3.09, "gap_between_the_same_states_with_bare_exchange_eV": 12.1, "band_gap_with_spin_orbit_eV": 4.86, "least_direct_gap_with_spin_orbit_eV": 5.16}, "ground_state": {"method": "r²SCAN", "program": "dft", "energy_above_hull_meV_per_atom": 77, "band_gap_eV": 3.09, "magnetic_order": "none"}, "notes_on_the_results": {"notes": ["In r²SCAN the valence-band top is at the zone-boundary point k = (0, 0, 0.5), where G₀W₀'s band is too near its own top to tell which is higher.", "On 128 k-points, with the screening and the empty bands cut off at 100 eV, G₀W₀'s gap is an unconverged 4.39 eV. Extrapolating the mesh, from 64 and 128 points, changes that by −0.01 eV. Extrapolating the basis, by runs with harder PAW files and cutoffs of up to 260 eV on a coarser mesh, and by a remainder that is fitted to higher cutoffs in small cells, changes it by +0.47 eV. The numerical error is about ±0.08 eV, mostly from the basis.", "Spin–orbit coupling changes r²SCAN's gap by under 0.02 eV."]}, "run_times": {"this_property": ["G₀W₀@r²SCAN quasiparticle energies with their ground state, 5 runs (8 atoms): from 5 s (16 k-points, 225 bands, 100 eV screening cutoff) to 24 s (16 k-points, 825 bands, 260 eV screening cutoff) on 4 vCPUs (AMD EPYC), summing to 58 s.", "G₀W₀@r²SCAN quasiparticle energies with their ground state (8 atoms, 128 k-points, 225 bands, 100 eV screening cutoff): 7 s on 16 vCPUs (AMD EPYC).", "r²SCAN single point with band energies (8 atoms, 120 k-points, bands at 30 k-points): 4 s on 4 vCPUs (AMD EPYC).", "r²SCAN+SOC single point with band energies (8 atoms, 120 k-points, with a search for the band edges over many further k-points): 7 s on 16 vCPUs (Intel Xeon).", "Together these used 7.9 vCPU-minutes."]}}